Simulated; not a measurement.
{"formula": "CaAuInAl", "space_group": "Cmc2_1", "property": "relaxed structure and formation energy", "method": {"name": "r²SCAN", "program": "our DFT code", "known_error": "On alloys and other crystals with few anions or none in our tests, it missed measured formation enthalpies by 0.05 eV per atom and volumes by 1.5% on average. Its competing phases and elements may have used any of our builds. Put on one zero, their energies agreed within 0.13 meV per atom in nine of ten, but about one magnetic run in fifty ended in another state."}, "notes": ["A learned potential took the relaxation's first steps, and DFT finished it. No distortion of lower symmetry was looked for, except any that an order of spins or orbitals brings, so the crystal may be unstable against one.", "The values with spin–orbit coupling rest on a further run, with no atom moved. All the others leave it out. In our tests on six compounds, our DFT code and VASP differed by 0.01 eV per atom on average in the coupling's effect on the formation energy.", "The hull is built from a list of measured and predicted phases of these elements, in the same method. Most of those were relaxed by a learned potential and then loosely by DFT, which in a few left the potential's cell as it was.", "In our tests the cohesive energies of 22 transition metals missed by 0.4 eV per atom on average, and a compound carries its elements' errors in proportion.", "The states at the Fermi level are averaged over about 0.1 eV.", "The formation energy is relative to fcc Ca, fcc Au, tetragonal In and fcc Al.", "Our list of phases has no other structure of this formula, so none was compared."], "structure": {"cell": {"a": 4.487, "b": 10.616, "c": 7.283}, "sites": [["Ca", "4a", 0, 0.076, 0], ["Au", "4a", 0, 0.2105, 0.4796], ["In", "4a", 0, 0.3788, 0.1848], ["Al", "4a", 0, 0.3478, 0.7919]], "relaxed_in": "r²SCAN", "before_relaxation": {"source": "a calculated one from the Open Quantum Materials Database", "space_group": "Cmc2_1", "cell": {"a": 4.514, "b": 10.7, "c": 7.327}, "sites": [["Ca", "4a", 0, 0.077, 0], ["Au", "4a", 0, 0.21, 0.4767], ["In", "4a", 0, 0.3815, 0.1837], ["Al", "4a", 0, 0.3472, 0.7891]]}}, "values": {"formation_energy_eV_per_atom": -0.617, "energy_above_hull_meV_per_atom": 44, "cohesive_energy_eV_per_atom": 3.49, "band_gap_eV": 0.0, "states_at_fermi_level_per_eV_per_atom": 0.28, "unenhanced_sommerfeld_coefficient_mJ_per_K2_per_mol_of_atoms": 0.65, "density_g_per_cm3": 7.25, "volume_Å3_per_atom": 21.68, "magnetic_order": "none", "formation_energy_with_spin_orbit_eV_per_atom": -0.638, "band_gap_with_spin_orbit_eV": 0.0, "states_at_fermi_level_with_spin_orbit_per_eV_per_atom": 0.28, "dimensions_of_bonding": 3, "is_polar": true, "nearest_neighbours_Å": {"Au–Al": 2.7, "Au–In": 2.79, "Ca–Au": 3.04}, "neighbours": {"Ca": "3 Au (1 at 3.04 and 2 at 3.19 Å), 5 Al (2 at 3.20, 1 at 3.26 and 2 at 3.63 Å) and 5 In (2 at 3.25, 2 at 3.35 and 1 at 3.49 Å)", "Au": "3 Al at 2.70 Å, 3 In (1 at 2.79 and 2 at 2.86 Å) and 3 Ca (1 at 3.04 and 2 at 3.19 Å)", "In": "3 Au (1 at 2.79 and 2 at 2.86 Å), 4 Al (1 at 2.88, 1 at 3.01 and 2 at 3.38 Å) and 5 Ca (2 at 3.25, 2 at 3.35 and 1 at 3.49 Å)", "Al": "3 Au at 2.70 Å, 4 In (1 at 2.88, 1 at 3.01 and 2 at 3.38 Å) and 5 Ca (2 at 3.20, 1 at 3.26 and 2 at 3.63 Å)"}, "shortest_distances_of_other_pairs_Å": {"Ca–Ca": 3.98}, "lowest_mixture_of_other_formulas": [{"formula": "Ca4Au9Al13", "space_group": "P-6m2", "share_of_atoms": 0.382, "formation_energy_eV_per_atom": -0.639, "structure_is_by_analogy": true}, {"formula": "CaIn2", "space_group": "P6_3/mmc", "share_of_atoms": 0.265, "formation_energy_eV_per_atom": -0.594, "structure_is_from": "the Materials Project"}, {"formula": "CaAuIn", "space_group": "Pnma", "share_of_atoms": 0.221, "formation_energy_eV_per_atom": -0.765, "structure_is_from": "the Materials Project"}, {"formula": "Ca2Au3Al4", "space_group": "Pnma", "share_of_atoms": 0.132, "formation_energy_eV_per_atom": -0.687, "structure_is_by_analogy": true}], "energy_above_that_mixture_meV_per_atom": 44}, "notes_on_the_results": {"notes": ["No moments survive from a start with parallel spins."]}, "run_times": {"relaxation_and_ground_state": ["The learned potential PET-MAD, first guess at the structure, which DFT may not use (8 atoms): 15 s on 4 vCPUs (AMD EPYC).", "Our DFT code, r²SCAN single point, 4 runs (8 atoms): from 13 s (72 k-points, spin-polarised) to 29 s (540 k-points) on 4 vCPUs (Intel Xeon), summing to 79 s.", "Our DFT code, r²SCAN relaxation, 2 runs (8 atoms, 5 steps): 24 s (540 k-points) and 28 s (240 k-points) on 16 vCPUs (Intel Xeon).", "Our DFT code, r²SCAN single point with band energies (8 atoms, 300 k-points, bands at 244 k-points): 16 s on 16 vCPUs (Intel Xeon).", "Our DFT code, r²SCAN single point with density of states (8 atoms, 108 k-points, 864-point k-mesh for the density of states): 35 s on 4 vCPUs (Intel Xeon).", "Our DFT code, r²SCAN+SOC single point with density of states (8 atoms, 108 k-points, 864-point k-mesh for the density of states): 46 s on 16 vCPUs (Intel Xeon).", "Together these used 39 vCPU-minutes."]}}